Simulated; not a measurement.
{"formula": "NiSeO3", "space_group": "C2/m", "property": "orbital make-up of the electronic states", "method": {"name": "r²SCAN+U+rVV10 (U = 2.4 eV on Ni), with Löwdin's projections of the states", "program": "our DFT code", "known_error": "In our tests on eleven compounds of Cr to Ni, VASP's U, which acts on other orbitals than our DFT code's, gave the d states 1 to 9 points more of the valence edge, in one made the lowest empty state another band's, and moved the d states' centre up by up to 0.4 eV and the anion's p down by up to 0.6 in the five where those were compared, while another choice of orbitals often changes a share by 10 to 60% of itself."}, "notes": ["Our DFT code projects the states on free atoms' orbitals, made orthogonal by Löwdin's method, and our own script averages over energy, so counts and shares are approximate.", "A shell's centre is the mean energy of the middle 80% of its filled states, over all its element's atoms, and its marks are the means around their 10% and 90% points. Its count includes its share of the bonds, so a formally empty shell has one too.", "What a shell has below the lowest energy that is counted, as in the 2s bands of N, O and F, is left out, so its count can be short.", "Energies are from the valence-band top, and states are counted down to −12 eV. A shell may have gaps between its marks, so its centre is a mean and needn't be a level. Weight in a distant band can pull a mark far out, and the centre too.", "The U lowers the filled states of the shell that it acts on and raises the empty ones, so these figures depend on its size.", "The shares of the highest filled and the lowest empty state are means over any states that are degenerate with them. Those within 0.3 eV can differ, since a flatter band nearby can outweigh that state.", "The rest of the states lies in shells that aren't named, such as most elements' outer s, or in no orbital, as between the atoms. Most metals' empty p shells aren't projected on, so their neighbours' counts and shares take in part of that weight.", "These states are calculated without spin–orbit coupling, which would split Se 4p.", "The remaining notes are on the crystal's structure and ground state.", "In our tests on oxides of divalent Mn or Ni, the gap in r²SCAN with a U was mostly too narrow, by up to 1.8 eV.", "r²SCAN+U+rVV10 can choose the wrong magnetic order, or give one to a crystal that really has none."], "caution": "The crystal's structure or ground state is in some doubt; see the notes after the results.", "structure": {"cell": {"a": 6.069, "b": 7.515, "c": 5.9, "beta": 106.21}, "sites": [["Ni", "4e", 0.25, 0.25, 0], ["Se", "4i", 0.2106, 0, 0.3448], ["O", "4i", 0.3392, 0, 0.1171], ["O", "8j", 0.0517, 0.1876, 0.2489]], "relaxed_in": "r²SCAN+U+rVV10 (U = 2.4 eV on Ni)", "starting_structure": "a calculated one from the Alexandria database"}, "values": {"filled_shells": {"Ni 3d": {"electrons_per_atom": 8.2, "centre_eV": -2.79, "lower_mark_eV": -5.4, "upper_mark_eV": -1.1}, "Se 4p": {"electrons_per_atom": 2.1, "centre_eV": -5.13, "lower_mark_eV": -7.1, "upper_mark_eV": -1.7}, "O 2p": {"electrons_per_atom": 5.0, "centre_eV": -3.25, "lower_mark_eV": -6.8, "upper_mark_eV": -0.9}}, "shares_within_0.3_eV_of_the_valence_band_top_percent": {"O 2p": 64, "Ni 3d": 23, "Se 4p": 7, "the rest": 7}, "shares_within_0.3_eV_of_the_conduction_band_bottom_percent": {"Ni 3d": 44, "Se 4p": 30, "O 2p": 17, "the rest": 10}, "shares_of_the_highest_filled_state_percent": {"O 2p": 67, "Ni 3d": 18, "Se 4p": 8, "the rest": 8}, "shares_of_the_lowest_empty_state_percent": {"Ni 3d": 39, "Se 4p": 34, "O 2p": 16, "the rest": 11}}, "ground_state": {"method": "r²SCAN+U+rVV10", "program": "our DFT code", "energy_above_hull_meV_per_atom": 90, "magnetic_order": "antiferromagnetic"}, "notes_on_the_results": {"notes": ["The remaining notes are on the crystal's structure and ground state.", "The crystal lies 90 meV per atom above another structure of this formula, one from the Materials Project in space group Pnma."]}, "run_times": {"this_property": ["Our DFT code, r²SCAN+U+rVV10 single point with density of states (20 atoms, 80 k-points, 810-point k-mesh for the density of states, spin-polarised): 88 s on 16 vCPUs (Intel Xeon)."]}}